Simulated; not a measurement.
{"material": "amorphous HfSiO₄ on Si", "family": "amorphous insulators on silicon, germanium and other cubic channels", "design": {"channel": "Si", "host": "Hf", "guest": "Si", "share": 0.5, "nitrogen": 0}, "what": "one periodic stack of amorphous HfSiO₄ and Si(001), with two interfaces", "formula": "Hf20O96Si108", "method": "A stack is periodic, with two abrupt interfaces on Si(001), and has no native oxide, interlayer, hydrogen or fixed charge. The insulator has just enough extra anions to take the electrons of the faces' cut bonds. The insulator was melted and quenched between the faces by the learned potential PET-MAD, with every mass set to 25 u, under restraints that keep the channel whole, its back bonds free of anions, the anions apart and the film unpolarised. Then r²SCAN relaxed it for up to about eight steps at one k-point, with the channel's inner planes held, and lined up the two sides by the potentials at their atoms. The insulator's edges are medians over 6 cells of the glass alone, which PET-MAD quenched and r²SCAN relaxed. They are from PBE0 with 1/ε∞ of exact exchange, in one snapshot of PET-MAD's zero-point and 300 K vibrations. The channel's edges are HSE06's at r²SCAN's lattice, with the valence edge raised as spin–orbit coupling raises r²SCAN's. The code is our DFT code, but for the channel's lattice and spin–orbit shift and the glass's ε∞, which are VASP's.", "check_against_measurements": {"summary": "This method failed its check, against internal photoemission from one group on 12 channels and photoemission from seven groups on silicon. Between channels, a change in the insulator's conduction edge over the channel's valence edge was 0.68 eV off (root mean square), where 0.5 was allowed and predicting no change gives 0.70. A change of insulator was 0.69 eV off for electrons, against 0.64, and 0.87 for holes, against 0.92. Without silica, both were about twice as far off as predicting no change. Against internal photoemission, the conduction edges of insulators other than silica lay 0.5 eV too low on silicon, on average, and 0.5 eV too high on germanium. Barriers for holes were 0.7 eV too high on average, and Al₂O₃'s and HfO₂'s on silicon 0.9 to 2.3 eV too high. Nine of the alloy channels weren't compared, SiGe among them. The channel's gap, which the barrier for electrons subtracts, is unchecked, as are the density, the permittivity and the bonds.", "properties": {}}, "caveats": ["The potential feels no long-range field, and it sets where the ions near the interface end up, and so the interface's dipole. Melting eight pairs again in r²SCAN moved their mean barriers by up to 0.7 eV, and the standard errors leave that out.", "A stack has a gap if r²SCAN gives it over 0.3 eV at its one k-point. The others are averaged in, and the mean is unsound if they are the majority.", "By our own rule, a cell is partly crystallised if its cations' strongest Bragg peak is over half a perfect crystal's. Glassy ones have 0.15 to 0.4 of it, and some lie between.", "The hybrid's gaps of these glasses can miss those of real films by about 2 eV either way. Silica's is 9.9 eV against a measured 8.9 (Afanas'ev and Stesmans, 2000)."], "against_photoemission": "This very pair wasn't compared. In the check's Si₀.₆Hf₀.₄O₂ on Si, the insulator's conduction edge over the channel's valence edge is 0.28 eV above one group's measured value, and the barrier for holes is 1.22 eV above one group's measured value. This design may miss by another amount.", "this_stack": {"electron_barrier_ev": 1.899, "hole_barrier_ev": 4.545, "r2scan_gap_at_one_k_point_ev": 1.202}, "mean_of_all_stacks": {"electron_barrier_ev": 2.075, "hole_barrier_ev": 4.368, "percent_with_a_gap": 100.0}, "partly_crystallised": false, "strongest_bragg_peak_of_the_cations": 0.234, "mean_atom_of_the_channel_faces": {"bonds_to_insulator_anions": 2.0, "bonds_to_insulator_cations": 0.0, "bonds_along_the_face": 0.0, "share_with_under_four_bonds": 0.0}, "largest_force_left_ev_angstrom": 0.044, "quench_ps": 13.8, "structure_from_learned_potential": {"lattice_angstrom": [[10.88, 0.0, 0.0], [0.0, 10.88, 0.0], [0.0, 0.0, 31.511]], "sites_fractional": [["Si", 0.9728, 0.9724, 0.4321], ["Si", 0.278, 0.2584, 0.4357], ["Si", 0.9735, 0.4792, 0.434], ["Si", 0.2793, 0.7826, 0.4319], ["Si", 0.4964, 0.9758, 0.4347], ["Si", 0.7762, 0.2666, 0.4295], ["Si", 0.4867, 0.4626, 0.4309], ["Si", 0.7608, 0.7634, 0.4307], ["Si", 0.1269, 0.3702, 0.3943], ["Si", 0.3831, 0.1199, 0.3914], ["Si", 0.1288, 0.8789, 0.3893], ["Si", 0.3792, 0.6225, 0.3928], ["Si", 0.6273, 0.3655, 0.3864], ["Si", 0.8798, 0.1218, 0.3881], ["Si", 0.6263, 0.8729, 0.3872], ["Si", 0.8725, 0.6209, 0.389], ["Si", 0.0052, 0.2503, 0.3467], ["Si", 0.2513, 0.004, 0.3462], ["Si", 0.0018, 0.7488, 0.3466], ["Si", 0.2485, 0.5001, 0.3485], ["Si", 0.4993, 0.2442, 0.3449], ["Si", 0.7496, 0.0016, 0.3451], ["Si", 0.4989, 0.7462, 0.3461], ["Si", 0.748, 0.4994, 0.345], ["Si", 0.125, 0.125, 0.3021], ["Si", 0.375, 0.375, 0.3021], ["Si", 0.125, 0.625, 0.3021], ["Si", 0.375, 0.875, 0.3021], ["Si", 0.625, 0.125, 0.3021], ["Si", 0.875, 0.375, 0.3021], ["Si", 0.625, 0.625, 0.3021], ["Si", 0.875, 0.875, 0.3021], ["Si", 0.0, 0.0, 0.2589], ["Si", 0.25, 0.25, 0.2589], ["Si", 0.0, 0.5, 0.2589], ["Si", 0.25, 0.75, 0.2589], ["Si", 0.5, 0.0, 0.2589], ["Si", 0.75, 0.25, 0.2589], ["Si", 0.5, 0.5, 0.2589], ["Si", 0.75, 0.75, 0.2589], ["Si", 0.125, 0.375, 0.2158], ["Si", 0.375, 0.125, 0.2158], ["Si", 0.125, 0.875, 0.2158], ["Si", 0.375, 0.625, 0.2158], ["Si", 0.625, 0.375, 0.2158], ["Si", 0.875, 0.125, 0.2158], ["Si", 0.625, 0.875, 0.2158], ["Si", 0.875, 0.625, 0.2158], ["Si", 0.0, 0.25, 0.1726], ["Si", 0.25, 0.0, 0.1726], ["Si", 0.0, 0.75, 0.1726], ["Si", 0.25, 0.5, 0.1726], ["Si", 0.5, 0.25, 0.1726], ["Si", 0.75, 0.0, 0.1726], ["Si", 0.5, 0.75, 0.1726], ["Si", 0.75, 0.5, 0.1726], ["Si", 0.125, 0.125, 0.1295], ["Si", 0.375, 0.375, 0.1295], ["Si", 0.125, 0.625, 0.1295], ["Si", 0.375, 0.875, 0.1295], ["Si", 0.625, 0.125, 0.1295], ["Si", 0.875, 0.375, 0.1295], ["Si", 0.625, 0.625, 0.1295], ["Si", 0.875, 0.875, 0.1295], ["Si", 0.9915, 0.0067, 0.0857], ["Si", 0.2559, 0.2477, 0.0861], ["Si", 0.9976, 0.5008, 0.0865], ["Si", 0.2555, 0.7501, 0.0868], ["Si", 0.5008, 0.9973, 0.0859], ["Si", 0.7512, 0.2519, 0.0845], ["Si", 0.497, 0.5015, 0.0853], ["Si", 0.7535, 0.7485, 0.0857], ["Si", 0.1339, 0.3833, 0.0466], ["Si", 0.3769, 0.1181, 0.0413], ["Si", 0.1247, 0.8778, 0.0486], ["Si", 0.3837, 0.6348, 0.0404], ["Si", 0.6203, 0.3747, 0.0422], ["Si", 0.8747, 0.134, 0.0371], ["Si", 0.6329, 0.8785, 0.0434], ["Si", 0.8722, 0.6196, 0.0407], ["Si", 0.0366, 0.2464, 0.0014], ["Si", 0.2218, 0.0141, 0.0019], ["Si", 0.0222, 0.7394, 0.0055], ["Si", 0.2275, 0.5333, 0.0029], ["Si", 0.5182, 0.227, 0.9994], ["Si", 0.7257, 0.0211, 0.9957], ["Si", 0.5327, 0.7427, 0.9971], ["Si", 0.7239, 0.5133, 0.997], ["O", 0.9149, 0.8841, 0.8849], ["O", 0.5338, 0.5212, 0.9158], ["O", 0.6308, 0.4885, 0.8366], ["O", 0.1205, 0.6336, 0.9924], ["O", 0.3986, 0.26, 0.5367], ["O", 0.0028, 0.0199, 0.4806], ["O", 0.6686, 0.704, 0.8206], ["Hf", 0.0795, 0.6822, 0.5121], ["O", 0.9893, 0.576, 0.7079], ["O", 0.5563, 0.407, 0.6788], ["O", 0.6009, 0.51, 0.7565], ["Si", 0.5951, 0.3462, 0.846], ["Hf", 0.6205, 0.6033, 0.5165], ["O", 0.5193, 0.6359, 0.6925], ["O", 0.5719, 0.4226, 0.5569], ["O", 0.7886, 0.0042, 0.5204], ["Hf", 0.0171, 0.0806, 0.7016], ["O", 0.0128, 0.5465, 0.4781], ["O", 0.7553, 0.9526, 0.9496], ["Si", 0.5182, 0.7831, 0.7024], ["O", 0.4588, 0.6603, 0.5357], ["Si", 0.1624, 0.8535, 0.8139], ["Si", 0.3407, 0.6652, 0.5678], ["O", 0.7387, 0.3044, 0.6287], ["O", 0.8364, 0.2007, 0.9259], ["O", 0.8699, 0.7129, 0.7622], ["Si", 0.2465, 0.8401, 0.73], ["O", 0.6218, 0.1709, 0.544], ["Hf", 0.8059, 0.2252, 0.777], ["Si", 0.6086, 0.5229, 0.7065], ["O", 0.1809, 0.948, 0.7009], ["O", 0.1824, 0.1861, 0.7131], ["O", 0.5895, 0.8125, 0.7456], ["O", 0.3767, 0.3684, 0.4459], ["O", 0.3772, 0.8328, 0.7065], ["O", 0.5034, 0.2739, 0.6119], ["Hf", 0.3912, 0.4133, 0.9186], ["Si", 0.7931, 0.3387, 0.9161], ["Hf", 0.6186, 0.2055, 0.6623], ["Si", 0.8975, 0.8616, 0.7665], ["Hf", 0.5212, 0.4769, 0.6178], ["O", 0.9106, 0.3914, 0.8847], ["O", 0.1084, 0.5164, 0.874], ["O", 0.7705, 0.4321, 0.9552], ["O", 0.6912, 0.716, 0.473], ["Hf", 0.2873, 0.0776, 0.6718], ["O", 0.9283, 0.9345, 0.7229], ["Hf", 0.832, 0.0583, 0.8837], ["Si", 0.6783, 0.0939, 0.504], ["O", 0.9822, 0.1818, 0.7557], ["Hf", 0.1518, 0.2662, 0.7717], ["O", 0.0343, 0.3125, 0.9554], ["O", 0.6423, 0.6053, 0.6184], ["O", 0.8536, 0.1633, 0.8347], ["O", 0.7295, 0.199, 0.4724], ["O", 0.8783, 0.6373, 0.6325], ["Si", 0.0657, 0.1377, 0.5905], ["Si", 0.391, 0.9419, 0.5774], ["Hf", 0.3261, 0.1784, 0.8531], ["O", 0.6633, 0.0503, 0.6359], ["O", 0.0308, 0.0815, 0.9033], ["O", 0.2059, 0.6235, 0.5511], ["O", 0.7724, 0.631, 0.5529], ["O", 0.2277, 0.9525, 0.9551], ["O", 0.3883, 0.877, 0.448], ["Si", 0.9353, 0.9656, 0.5237], ["O", 0.98, 0.8135, 0.962], ["Si", 0.9587, 0.533, 0.8705], ["O", 0.1808, 0.1852, 0.5625], ["O", 0.2749, 0.4867, 0.9576], ["O", 0.2498, 0.2741, 0.9013], ["Si", 0.8831, 0.2853, 0.637], ["O", 0.8912, 0.1744, 0.6717], ["Hf", 0.6164, 0.8805, 0.8044], ["O", 0.3389, 0.2257, 0.7867], ["O", 0.451, 0.322, 0.8594], ["Si", 0.5292, 0.277, 0.5599], ["Si", 0.2902, 0.1608, 0.5286], ["Hf", 0.7523, 0.5694, 0.7869], ["O", 0.7558, 0.5445, 0.6981], ["O", 0.7883, 0.9339, 0.7907], ["O", 0.4783, 0.8172, 0.8534], ["O", 0.6667, 0.9836, 0.8666], ["O", 0.1985, 0.746, 0.4731], ["O", 0.4617, 0.2934, 0.9584], ["Si", 0.8889, 0.5446, 0.6728], ["Si", 0.2082, 0.6323, 0.8693], ["O", 0.6525, 0.7501, 0.9043], ["O", 0.539, 0.9205, 0.5789], ["O", 0.6741, 0.3119, 0.8873], ["O", 0.9966, 0.0285, 0.5654], ["O", 0.4838, 0.8268, 0.9578], ["O", 0.5669, 0.8492, 0.6604], ["Hf", 0.8225, 0.779, 0.9237], ["O", 0.3741, 0.5726, 0.607], ["O", 0.1827, 0.9367, 0.8549], ["O", 0.2607, 0.8966, 0.7779], ["O", 0.509, 0.025, 0.7879], ["O", 0.9686, 0.8205, 0.5269], ["O", 0.0248, 0.863, 0.7946], ["O", 0.8715, 0.3734, 0.4458], ["O", 0.934, 0.412, 0.6561], ["O", 0.1741, 0.7009, 0.8227], ["O", 0.6726, 0.196, 0.7271], ["Hf", 0.1051, 0.902, 0.9124], ["O", 0.4121, 0.0543, 0.8865], ["O", 0.6449, 0.6401, 0.9843], ["O", 0.2431, 0.1865, 0.4803], ["O", 0.3465, 0.5776, 0.8698], ["O", 0.871, 0.8632, 0.4413], ["O", 0.8941, 0.6221, 0.904], ["O", 0.6164, 0.1205, 0.983], ["O", 0.9291, 0.5701, 0.8221], ["Hf", 0.545, 0.6387, 0.8683], ["O", 0.3442, 0.0223, 0.5365], ["Si", 0.7645, 0.6768, 0.6014], ["Hf", 0.0649, 0.2558, 0.8963], ["Hf", 0.5256, 0.9196, 0.9028], ["O", 0.4467, 0.1463, 0.6968], ["O", 0.1289, 0.4424, 0.7714], ["O", 0.5707, 0.4899, 0.4718], ["Hf", 0.5032, 0.1752, 0.7591], ["O", 0.1415, 0.2152, 0.8335], ["O", 0.8258, 0.3973, 0.778], ["O", 0.3235, 0.8101, 0.5801], ["O", 0.7461, 0.8258, 0.6057], ["O", 0.1719, 0.7328, 0.904], ["O", 0.9679, 0.2487, 0.5967], ["O", 0.62, 0.2583, 0.8051], ["O", 0.1743, 0.7142, 0.7352], ["Hf", 0.0529, 0.6066, 0.764], ["O", 0.5704, 0.0214, 0.4778], ["Si", 0.6318, 0.9128, 0.6198], ["O", 0.1275, 0.1287, 0.9961], ["O", 0.1152, 0.0973, 0.6384], ["O", 0.3566, 0.0204, 0.6193]]}, "structure_after_r2scan": {"lattice_angstrom": [[10.88, 0.0, 0.0], [0.0, 10.88, 0.0], [0.0, 0.0, 31.511]], "sites_fractional": [["Si", 0.9709, 0.9709, 0.4316], ["Si", 0.2757, 0.2583, 0.434], ["Si", 0.9708, 0.4772, 0.4323], ["Si", 0.2763, 0.7824, 0.4306], ["Si", 0.4928, 0.9751, 0.4333], ["Si", 0.7734, 0.2655, 0.4291], ["Si", 0.4842, 0.4613, 0.4303], ["Si", 0.7591, 0.7621, 0.4298], ["Si", 0.1252, 0.3697, 0.3936], ["Si", 0.3816, 0.1199, 0.3907], ["Si", 0.127, 0.879, 0.3888], ["Si", 0.3775, 0.6216, 0.3929], ["Si", 0.6256, 0.3654, 0.3863], ["Si", 0.8779, 0.1211, 0.3882], ["Si", 0.6248, 0.8722, 0.3869], ["Si", 0.8708, 0.6198, 0.3884], ["Si", 0.0036, 0.2494, 0.3462], ["Si", 0.2506, 0.0032, 0.3455], ["Si", 0.0004, 0.7482, 0.3462], ["Si", 0.248, 0.4992, 0.3481], ["Si", 0.4988, 0.244, 0.3444], ["Si", 0.7487, 0.0006, 0.3448], ["Si", 0.4976, 0.7452, 0.3458], ["Si", 0.7469, 0.4982, 0.3445], ["Si", 0.125, 0.125, 0.3021], ["Si", 0.375, 0.375, 0.3021], ["Si", 0.125, 0.625, 0.3021], ["Si", 0.375, 0.875, 0.3021], ["Si", 0.625, 0.125, 0.3021], ["Si", 0.875, 0.375, 0.3021], ["Si", 0.625, 0.625, 0.3021], ["Si", 0.875, 0.875, 0.3021], ["Si", 0.0, 0.0, 0.2589], ["Si", 0.25, 0.25, 0.2589], ["Si", 0.0, 0.5, 0.2589], ["Si", 0.25, 0.75, 0.2589], ["Si", 0.5, 0.0, 0.2589], ["Si", 0.75, 0.25, 0.2589], ["Si", 0.5, 0.5, 0.2589], ["Si", 0.75, 0.75, 0.2589], ["Si", 0.125, 0.375, 0.2158], ["Si", 0.375, 0.125, 0.2158], ["Si", 0.125, 0.875, 0.2158], ["Si", 0.375, 0.625, 0.2158], ["Si", 0.625, 0.375, 0.2158], ["Si", 0.875, 0.125, 0.2158], ["Si", 0.625, 0.875, 0.2158], ["Si", 0.875, 0.625, 0.2158], ["Si", 0.0, 0.25, 0.1726], ["Si", 0.25, 0.0, 0.1726], ["Si", 0.0, 0.75, 0.1726], ["Si", 0.25, 0.5, 0.1726], ["Si", 0.5, 0.25, 0.1726], ["Si", 0.75, 0.0, 0.1726], ["Si", 0.5, 0.75, 0.1726], ["Si", 0.75, 0.5, 0.1726], ["Si", 0.125, 0.125, 0.1295], ["Si", 0.375, 0.375, 0.1295], ["Si", 0.125, 0.625, 0.1295], ["Si", 0.375, 0.875, 0.1295], ["Si", 0.625, 0.125, 0.1295], ["Si", 0.875, 0.375, 0.1295], ["Si", 0.625, 0.625, 0.1295], ["Si", 0.875, 0.875, 0.1295], ["Si", 0.9906, 0.0077, 0.0859], ["Si", 0.2543, 0.2482, 0.0862], ["Si", 0.9966, 0.5014, 0.0867], ["Si", 0.2542, 0.7517, 0.0865], ["Si", 0.499, 0.9987, 0.0859], ["Si", 0.7494, 0.2533, 0.0843], ["Si", 0.4956, 0.5031, 0.0855], ["Si", 0.7514, 0.7495, 0.0856], ["Si", 0.1321, 0.3836, 0.0466], ["Si", 0.3728, 0.1171, 0.0409], ["Si", 0.1213, 0.8789, 0.0482], ["Si", 0.3821, 0.635, 0.0398], ["Si", 0.6167, 0.3767, 0.0419], ["Si", 0.8728, 0.1342, 0.037], ["Si", 0.6302, 0.8794, 0.043], ["Si", 0.8691, 0.6191, 0.0407], ["Si", 0.0335, 0.2475, 0.0019], ["Si", 0.2161, 0.0147, 0.0011], ["Si", 0.0178, 0.739, 0.0061], ["Si", 0.2236, 0.5347, 0.0034], ["Si", 0.5134, 0.2283, 0.0], ["Si", 0.7214, 0.0241, 0.9959], ["Si", 0.5301, 0.7449, 0.9968], ["Si", 0.72, 0.516, 0.9968], ["O", 0.8981, 0.8788, 0.8866], ["O", 0.5205, 0.5186, 0.9154], ["O", 0.6158, 0.4824, 0.8362], ["O", 0.1179, 0.6361, 0.9921], ["O", 0.3889, 0.2539, 0.5358], ["O", 0.999, 0.0185, 0.4804], ["O", 0.6524, 0.6971, 0.8187], ["Hf", 0.0748, 0.6817, 0.5101], ["O", 0.9693, 0.5582, 0.7109], ["O", 0.5406, 0.3975, 0.6784], ["O", 0.577, 0.4987, 0.757], ["Si", 0.5793, 0.3408, 0.8464], ["Hf", 0.615, 0.6047, 0.5153], ["O", 0.4978, 0.6244, 0.692], ["O", 0.5611, 0.4153, 0.5575], ["O", 0.7825, 0.0024, 0.5192], ["Hf", 0.0024, 0.0823, 0.7012], ["O", 0.0094, 0.547, 0.4762], ["O", 0.7494, 0.9568, 0.9491], ["Si", 0.4965, 0.7714, 0.7026], ["O", 0.4526, 0.6588, 0.5351], ["Si", 0.1419, 0.8534, 0.8137], ["Si", 0.3318, 0.6603, 0.5661], ["O", 0.7187, 0.2951, 0.6268], ["O", 0.8315, 0.2036, 0.9247], ["O", 0.8521, 0.7102, 0.7603], ["Si", 0.2232, 0.8404, 0.7286], ["O", 0.6137, 0.1661, 0.5435], ["Hf", 0.7881, 0.2169, 0.7785], ["Si", 0.5867, 0.513, 0.7071], ["O", 0.17, 0.9506, 0.6976], ["O", 0.1646, 0.1868, 0.7134], ["O", 0.5731, 0.7986, 0.7449], ["O", 0.375, 0.3667, 0.446], ["O", 0.3562, 0.8164, 0.7091], ["O", 0.4869, 0.2641, 0.6115], ["Hf", 0.379, 0.4084, 0.9193], ["Si", 0.7806, 0.3395, 0.9155], ["Hf", 0.6023, 0.1982, 0.663], ["Si", 0.881, 0.858, 0.7656], ["Hf", 0.5075, 0.4684, 0.6171], ["O", 0.8966, 0.392, 0.8834], ["O", 0.0947, 0.5188, 0.8721], ["O", 0.7605, 0.4348, 0.954], ["O", 0.6891, 0.7158, 0.4727], ["Hf", 0.2693, 0.085, 0.6696], ["O", 0.9209, 0.9328, 0.7231], ["Hf", 0.8177, 0.0512, 0.8858], ["Si", 0.6726, 0.0929, 0.5029], ["O", 0.964, 0.1817, 0.7551], ["Hf", 0.1339, 0.2654, 0.7724], ["O", 0.0238, 0.3154, 0.956], ["O", 0.6303, 0.594, 0.6206], ["O", 0.8374, 0.1551, 0.8355], ["O", 0.7241, 0.1998, 0.4723], ["O", 0.8607, 0.6358, 0.6365], ["Si", 0.052, 0.1417, 0.5883], ["Si", 0.3741, 0.9377, 0.5768], ["Hf", 0.3058, 0.1779, 0.8535], ["O", 0.6442, 0.0401, 0.6383], ["O", 0.0169, 0.0767, 0.9042], ["O", 0.2, 0.6155, 0.548], ["O", 0.7609, 0.6261, 0.5552], ["O", 0.2191, 0.9506, 0.9541], ["O", 0.3851, 0.8766, 0.4472], ["Si", 0.9289, 0.9634, 0.5228], ["O", 0.9716, 0.8102, 0.9622], ["Si", 0.945, 0.5331, 0.8693], ["O", 0.1661, 0.1887, 0.5596], ["O", 0.2658, 0.4868, 0.9575], ["O", 0.2327, 0.2725, 0.9017], ["Si", 0.8635, 0.28, 0.6349], ["O", 0.8748, 0.1685, 0.6695], ["Hf", 0.6, 0.8734, 0.8032], ["O", 0.3206, 0.2198, 0.7871], ["O", 0.4353, 0.3186, 0.8597], ["Si", 0.5186, 0.2696, 0.5597], ["Si", 0.2778, 0.1588, 0.5269], ["Hf", 0.7331, 0.5625, 0.7844], ["O", 0.7363, 0.5374, 0.7019], ["O", 0.7683, 0.9321, 0.7872], ["O", 0.4638, 0.8129, 0.8518], ["O", 0.6517, 0.9801, 0.8656], ["O", 0.194, 0.7479, 0.4721], ["O", 0.4531, 0.2909, 0.9585], ["Si", 0.8687, 0.5373, 0.6752], ["Si", 0.1969, 0.6321, 0.868], ["O", 0.6415, 0.7492, 0.9019], ["O", 0.5222, 0.9172, 0.5792], ["O", 0.6607, 0.3077, 0.8875], ["O", 0.9869, 0.0269, 0.5652], ["O", 0.4784, 0.8257, 0.9568], ["O", 0.5403, 0.839, 0.6601], ["Hf", 0.8069, 0.7734, 0.9264], ["O", 0.3642, 0.5687, 0.6057], ["O", 0.1638, 0.9364, 0.8545], ["O", 0.2322, 0.9013, 0.776], ["O", 0.4947, 0.0156, 0.7832], ["O", 0.9624, 0.8186, 0.5265], ["O", 0.001, 0.8566, 0.7972], ["O", 0.8687, 0.3725, 0.4454], ["O", 0.9086, 0.407, 0.6554], ["O", 0.1623, 0.701, 0.8213], ["O", 0.6561, 0.1904, 0.7275], ["Hf", 0.0911, 0.8985, 0.9135], ["O", 0.3979, 0.0523, 0.8837], ["O", 0.6473, 0.6466, 0.9819], ["O", 0.2364, 0.1851, 0.4782], ["O", 0.3342, 0.5757, 0.868], ["O", 0.8696, 0.8611, 0.441], ["O", 0.8812, 0.623, 0.9026], ["O", 0.6143, 0.1251, 0.9828], ["O", 0.9129, 0.5673, 0.8206], ["Hf", 0.5314, 0.6341, 0.8678], ["O", 0.3269, 0.0188, 0.5362], ["Si", 0.7494, 0.6702, 0.6038], ["Hf", 0.0455, 0.2522, 0.8977], ["Hf", 0.51, 0.9165, 0.9009], ["O", 0.4287, 0.15, 0.6961], ["O", 0.1171, 0.4415, 0.7722], ["O", 0.5677, 0.4882, 0.4718], ["Hf", 0.4855, 0.1712, 0.759], ["O", 0.1205, 0.2168, 0.8339], ["O", 0.8059, 0.3892, 0.7799], ["O", 0.3089, 0.8047, 0.5786], ["O", 0.7259, 0.8183, 0.6077], ["O", 0.1635, 0.7328, 0.9028], ["O", 0.9497, 0.2491, 0.5944], ["O", 0.6016, 0.2496, 0.8061], ["O", 0.1417, 0.7201, 0.7333], ["Hf", 0.0356, 0.6045, 0.7653], ["O", 0.5649, 0.0205, 0.4768], ["Si", 0.6106, 0.9046, 0.621], ["O", 0.1264, 0.1325, 0.9932], ["O", 0.1025, 0.1093, 0.6367], ["O", 0.3384, 0.0135, 0.6192]]}, "definitions": "The barrier for holes is the channel's valence edge less the insulator's, and that for electrons is the insulator's conduction edge less the channel's. By our own rule, the glass's valence edge passes over one filled level for every 20 anions, which in oxides usually puts it 0.2 to 0.7 eV under the highest, and with nitrogen can put it further. Its conduction edge passes over up to as many empty levels that are spread over fewer than ten atoms.", "run_times": ["r²SCAN and HSE06 on the channel's crystal in our DFT code (8 atoms): 26 s on 16 vCPUs (Intel Xeon).", "melt, quench and vibrations of the glass with PET-MAD, 6 runs (108 atoms): 848 to 2,033 s each on 4 vCPUs (AMD EPYC, Intel Xeon).", "r²SCAN relaxation of the glass in our DFT code, 6 runs (108 atoms): 125 to 521 s each on 16 vCPUs (AMD EPYC, Intel Xeon).", "levels of the glass in our DFT code, once with HSE06 and twice with dielectric-dependent PBE0, 6 runs (108 atoms): 339 to 556 s each on 16 vCPUs (AMD EPYC).", "melt and quench of the insulator on the channel with PET-MAD, 10 runs (224 atoms): 469 to 1,367 s each on 16 vCPUs (AMD EPYC, Intel Xeon).", "r²SCAN relaxation of the stack in our DFT code, 10 runs (224 atoms): 156 to 368 s each on 16 vCPUs (AMD EPYC, Intel Xeon)."]}